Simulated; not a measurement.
{"title": "A matched pair for the selective deposition of Mo: Mo(NMe₂)₄, with no inhibitor, on oxidised Mo and on SiO₂", "precursor": "Mo(NMe₂)₄ [tetrakis(dimethylamido)molybdenum]", "co-reactant": "H₂ [hydrogen]", "series": ["Selective deposition: Mo(NMe₂)₄ [tetrakis(dimethylamido)molybdenum], with no inhibitor, on two surfaces. The first is each member in turn, and the second is amorphous SiO₂ with 4.1 OH per nm²", "Selective deposition: each precursor, with no inhibitor, on two surfaces. The first is amorphous MoO₃ with 4.1 OH per nm² (a model of molybdenum's native oxide), and the second is amorphous SiO₂ with 4.1 OH per nm²"], "method": "Plane-wave PAW DFT, on periodic slabs. Learned potentials quenched any glass and proposed the poses and paths, and r²SCAN+rVV10 refined the lowest, so it gives the structures, bond lengths and charges. The other functionals' energies are single points on those structures, with hybrids only where the slab has a gap. A lower pose or path may exist, and only a few sorts of first reaction were searched.", "known_errors": "Such calculations failed our test of whether they predict a measured selectivity. A kinetic rule, which we fixed beforehand, turned their energies into a call of growth on one surface, on the other, or with no selectivity. It was right for 22 of 50 published cases (44%), where always saying “no selectivity” is right for 25. Of the 25 selective cases it got 6 and had 3 backwards, and it called 9 of the other 25 selective. Where all the functionals agreed it was right for 19 of 38. On 24 further cases it got 11, as does that same guess. This tests the slabs, the energies and that rule together, and says nothing of any one energy's accuracy. The simpler comparisons of rates that are given here weren't tested themselves, and neither they nor the methods' agreement should be read as a forecast of whether or where a film grows. Each surface is one small, ideal patch, which is taken to stay as it is. A rate is that of the most reactive site that was found, however scarce, so a face with few such sites can seem as reactive as one with many. Steps, grain boundaries, dirt, later reactions, the precursor's decomposition in the gas and the growth of nuclei are left out, so a ratio of first steps' rates isn't a film's selectivity. This method's transition states missed our check against measurements: r²SCAN+rVV10 put 18 of 19, mostly of small molecules on silicon and metals, lower against the gas than experiments do, and was off by 0.38 eV on average (76% of their mean size, or 3.7 decades in a rate at 250 °C), and rev-vdW-DF2 by 0.30 eV (59%). A second check judged r²SCAN+rVV10's mean errors by pass marks that we fixed beforehand. Its measurements are mostly of small molecules, and its desorptions mostly of weakly bound ones, near 200 K. The 55 free-energy barriers to desorption from metals were 22% off, mostly too high, which passes, but is no better than guessing one value for all (rev-vdW-DF2 was 30% off, mostly too low, and misses). Without Au and Ag r²SCAN+rVV10's error is 32%, which would miss. The 31 on bare oxides and graphite were 18% off, which passes (rev-vdW-DF2 was 29% off, and misses). The 20 prefactors of desorption were 1.5 decades off, mostly too high, which only just passes, but is no better than guessing one value for all. The 16 free-energy barriers to a first reaction on metals were 26% off, mostly too low, which misses (rev-vdW-DF2 was 26% off, mostly too low, and misses). The 14 free-energy barriers to a layer's decomposition on metals were 51% off, mostly too high, which misses, and is no better than guessing one value for all (rev-vdW-DF2 was 50% off, and misses). The worst was four times too high, in a perfect layer that left its fragments no free site, and 3 more layers gave no value. The 10 chances that a precursor reacts at a collision were 4.2 decades off, too high in 8, which misses, and is no better than guessing one value for all (rev-vdW-DF2 was 4.0 decades off, too high in 8, and misses). About half of those references are our estimates from the dose that saturates a face, whereas the calculation is for its best site. The 12 chances that H₂ or CH₄ reacts at a collision with a metal were 1.6 decades off, too high in 12, which passes (rev-vdW-DF2 was 1.0 decades off, too high in 10, and passes). The 43 full layers' densities were 27% off, which misses. On metals the outcome was right for 42 of 43 molecules that react on heating, and 18 of 27 that leave whole, which misses. Another 5 of its slowest cases hadn't ended. No rate was checked for a precursor of Mo, Ru or Hf, on a native oxide, or for any precursor on a layer. The SiO₂ slab isn't in its lowest form. The values here count from the slab as it was prepared, unless they say otherwise.", "definitions": "Energies are electronic ones, in eV, with no zero-point term. A binding energy, a top and a reaction energy count from the surface and the molecule apart, and are negative where they lie lower. A reaction's top is its highest saddle, or what stands in for one, and its products may lie higher still. Its barrier is that top above the whole molecule's bound state, as it's given. No barrier was searched between that state and the gas or a path's start, so the desorption barrier is taken as the binding's size. A reaction's values are those of the site where its path was followed, and its product may lie lower at another. A table of the fastest reaction's rates takes each method's own fastest at each temperature. A star marks what is bound to the surface, and ·H a molecule or ligand that has taken up a hydrogen.", "rates": {"about": "Rates are by transition-state theory, from each named method's energies on r²SCAN+rVV10's structures, with a value for each temperature. The spread is the range of the methods' logarithms. rev-vdW-DF2 and optB88-vdW are close kin, so their agreement shows little. Gases are ideal, with their translation, rigid rotation, symmetry number and spin. Calculated vibrations are r²SCAN+rVV10's harmonic ones, of the whole molecule and of the surface's light atoms that it engages. A small imaginary one counts as real, and any under 50 cm⁻¹ is raised to that. Estimated vibrations come from a rule of ours, which turns a gas's rigid motions into soft vibrations and is fitted to calculated ones, so their prefactors are only typical ones. On 919 calculated states, most of them outside that fit, it misses the free energy's thermal part by 12% on average (about 13-fold in a rate at 280 °C), and by far more with bulky ligands, so it's shifted to match a like calculated state where there is one. Every site is taken to cover 0.2 nm², to match the calculated one, to ignore its neighbours and to trap each molecule that strikes it while it's empty. Desorption follows from that by detailed balance. “At once” marks a constant over kT/h, about 10¹³ s⁻¹, where this theory fails and no spread is given. A reaction's rate is how fast an unreacted site is converted for good, if that were its only reaction. A product can fall back until its by-product leaves, or until a further step uses it up, which is assumed to take a second. Only the time that a site spends unreacted is counted, so a rate can exceed that step's. A reaction with no barrier, whose product lies below the bound molecule, is taken straight from the gas, with no wait as that molecule, so its rate is an upper limit. The rate includes the wait for a molecule, so it can't exceed the collisions, and methods that all reach that limit may still differ on the barrier. Tunnelling, other conformers and a weakly bound molecule's free gliding are left out, so the spread isn't the whole error. These are single steps on an ideal face, and not rates of growth.", "celsius": [150, 250, 350], "pressures_Pa": {"precursor": 10, "co-reactant": 100}}, "surfaces": {"oxidised Mo": {"is": "amorphous MoO₃ with 4.1 OH per nm² (a model of molybdenum's native oxide)", "note": "This is one patch of 1.5 nm² of one glass, whose sites differ from each other and from other patches'. It has a hollow about 5 Å deep. All of its Mo is Mo(VI), where a real native oxide has lower oxides and the metal beneath it, which can take or give electrons.", "slab's_band_edges_from_the_vacuum_eV": {"r²SCAN+rVV10": {"highest_filled": -8.36, "lowest_empty": -6.07}, "HSE06-D3(BJ)": {"highest_filled": -9.15, "lowest_empty": -5.84}}}, "SiO₂": {"is": "amorphous SiO₂ with 4.1 OH per nm²", "note": "This is one patch of 1.5 nm² of one glass, whose sites differ from each other and from other patches'. It has strained small rings, and hollows about 5 Å deep.", "slab's_band_edges_from_the_vacuum_eV": {"r²SCAN+rVV10": {"highest_filled": -8.15, "lowest_empty": -1.93}, "HSE06-D3(BJ)": {"highest_filled": -9.09, "lowest_empty": -1.75}}}}, "precursor_on_the_clean_surfaces": {"oxidised Mo": {"cell": "1.46 nm², 105 atoms before the gas, 1×1 k-points and 540 eV", "doubts": ["Some of these results are doubtful; see the notes after them."], "whole_molecule": {"held_by": "1 bond between its Mo and the face's O", "shortest_distances_Å": {"its Mo to the face's O": 2.0}, "bader_charge_of_the_bound_molecule_e": 1.54, "binding_energy_eV": {"r²SCAN+rVV10": -3.56, "rev-vdW-DF2": -3.16, "optB88-vdW": -3.62, "HSE06-D3(BJ)": -3.05, "spread": "0.57 eV (16%)"}, "vibrations": "calculated", "desorption": {"log10_prefactor_per_second_at_250_C": 19.7, "log10_rate_constant_per_second": {"r²SCAN+rVV10": [-20.3, -12.7, -7.5], "rev-vdW-DF2": [-15.6, -8.9, -4.3], "optB88-vdW": [-21.1, -13.3, -8.0], "HSE06-D3(BJ)": [-14.3, -7.8, -3.4], "spread": [6.8, 5.5, 4.6]}}}, "fastest_reaction_by_r²SCAN+rVV10_at_250_C": {"equation": "O–H* + Mo(NMe₂)₄ → O–Mo(NMe₂)₃* + HNMe₂", "doubts": ["Some of these results are doubtful; see the notes after them."], "sort": "exchange of its NMe₂ with the face's O–H", "lengths_at_its_top_Å": {"O–H, parting": 1.06, "H–N, forming": 1.58, "Mo–O, forming": 2.31}, "barrier_eV": {"r²SCAN+rVV10": 1.02, "rev-vdW-DF2": 0.79, "optB88-vdW": 0.92, "HSE06-D3(BJ)": 1.05, "spread": "0.26 eV (25%)"}, "top_eV": {"r²SCAN+rVV10": -2.53, "rev-vdW-DF2": -2.37, "optB88-vdW": -2.7, "HSE06-D3(BJ)": -2.0, "spread": "0.70 eV (28%)"}, "reaction_energy_with_the_by_product_in_the_gas_eV": {"r²SCAN+rVV10": -3.17, "rev-vdW-DF2": -2.61, "optB88-vdW": -2.91, "HSE06-D3(BJ)": -2.85, "spread": "0.56 eV (18%)"}, "vibrations": "calculated", "log10_prefactor_per_second_at_250_C": 11.8, "notes_on_the_results": {"doubts": ["Its saddle is DFT's version of a proposed path's top, and wasn't joined to the reactants and the product, so a higher one may lie on the way."]}}, "log10_rate_of_the_fastest_reaction_per_site_per_second": {"r²SCAN+rVV10": [0.2, 2.4, 3.7], "rev-vdW-DF2": [2.9, 4.0, 4.1], "optB88-vdW": [1.3, 3.3, 4.0], "HSE06-D3(BJ)": [-0.2, 2.1, 3.5], "spread": [3.1, 1.9, 0.6]}, "other_reactions": [{"equation": "Mo(NMe₂)₄ → Mo(NMe₂)₃* + NMe₂*, with one of the face's O pulled off it and onto the Mo", "doubts": ["Some of these results are doubtful; see the notes after them."], "r²SCAN+rVV10": {"reaction_energy_eV": -3.89}, "notes_on_the_results": {"doubts": ["Its top is a constrained structure, and no saddle."]}}], "notes_on_the_results": {"doubts": ["D3's coefficients for Mo switch near these structures, by a step of about 0.18 eV for each such atom, so HSE06-D3(BJ)'s values are less sure."]}}, "SiO₂": {"cell": "1.45 nm², 101 atoms before the gas, 1×1 k-points and 540 eV", "whole_molecule": {"held_by": "2 hydrogen bonds between its N and the face's H", "shortest_distances_Å": {"its N to the face's H": 1.6}, "bader_charge_of_the_bound_molecule_e": 0.19, "binding_energy_eV": {"r²SCAN+rVV10": -1.38, "rev-vdW-DF2": -1.27, "optB88-vdW": -1.58, "HSE06-D3(BJ)": -1.42, "ωB97M-V": -1.3, "spread": "0.31 eV (22%)"}, "vibrations": "calculated", "desorption": {"log10_prefactor_per_second_at_250_C": 19.6, "log10_rate_constant_per_second": {"r²SCAN+rVV10": [4.1, 7.1, 9.1], "rev-vdW-DF2": [5.4, 8.1, 10.0], "optB88-vdW": [1.8, 5.2, 7.5], "HSE06-D3(BJ)": [3.7, 6.7, 8.8], "ωB97M-V": [5.1, 7.9, 9.8], "spread": [3.6, 2.9, 2.5]}}}, "fastest_reaction_by_r²SCAN+rVV10_at_250_C": {"equation": "O–H* + Mo(NMe₂)₄ → O–Mo(NMe₂)₃* + HNMe₂", "doubts": ["Some of these results are doubtful; see the notes after them."], "sort": "exchange of its NMe₂ with the face's O–H", "reaction_energy_with_the_by_product_in_the_gas_eV": {"r²SCAN+rVV10": -1.19, "rev-vdW-DF2": -1.06, "optB88-vdW": -1.35, "HSE06-D3(BJ)": -1.28, "ωB97M-V": -1.29, "spread": "0.29 eV (24%)"}, "desorption_barrier_of_the_by_product_eV": {"r²SCAN+rVV10": 0.58, "rev-vdW-DF2": 0.45, "optB88-vdW": 0.6, "HSE06-D3(BJ)": 0.39, "ωB97M-V": 0.6, "spread": "0.21 eV (36%)"}, "vibrations": "calculated", "notes_on_the_results": {"doubts": ["No barrier was found on the path to its product, so its rate is an upper limit."]}}, "log10_rate_of_the_fastest_reaction_per_site_per_second": {"r²SCAN+rVV10": [4.2, 4.1, 4.1], "rev-vdW-DF2": [4.2, 4.1, 4.1], "optB88-vdW": [4.2, 4.1, 4.1], "HSE06-D3(BJ)": [4.2, 4.1, 4.1], "ωB97M-V": [4.2, 4.1, 4.1], "spread": [0.0, 0.0, 0.0]}}}, "co_reactant_on_the_clean_surface": {"oxidised Mo": {"cell": "1.46 nm², 105 atoms before the gas, 1×1 k-points and 540 eV", "doubts": ["Some of these results are doubtful; see the notes after them."], "whole_molecule": {"held_by": "no bond or hydrogen bond, going by distances", "shortest_distances_Å": {"its H to the face's H": 2.06}, "bader_charge_of_the_bound_molecule_e": 0.01, "binding_energy_eV": {"r²SCAN+rVV10": -0.12, "rev-vdW-DF2": -0.12, "optB88-vdW": -0.14, "HSE06-D3(BJ)": -0.16, "ωB97M-V": -0.12, "spread": "0.04 eV (33%)"}, "vibrations": "calculated", "desorption": {"log10_rate_constant_per_second": {"r²SCAN+rVV10": ["at once", "at once", "at once"], "rev-vdW-DF2": ["at once", "at once", "at once"], "optB88-vdW": [12.8, 12.9, 13.0], "HSE06-D3(BJ)": [12.6, 12.7, 12.8], "ωB97M-V": ["at once", "at once", 13.1]}}}, "fastest_reaction_by_r²SCAN+rVV10_at_250_C": {"equation": "OH* + H₂ → H* + H₂O", "doubts": ["Its top is the highest structure on the lowest way through all that DFT's search calculated, and may be no true saddle.", "Some of these results are doubtful; see the notes after them."], "sort": "condensation of its H–H with the face's O–H group", "lengths_at_its_top_Å": {"H–H, parting": 1.04, "H–O, forming": 1.22, "Mo–H, forming": 2.0}, "barrier_eV": {"r²SCAN+rVV10": 1.15, "rev-vdW-DF2": 1.14, "optB88-vdW": 1.17, "HSE06-D3(BJ)": 1.1, "ωB97M-V": 1.41, "spread": "0.31 eV (27%)"}, "top_eV": {"r²SCAN+rVV10": 1.03, "rev-vdW-DF2": 1.02, "optB88-vdW": 1.03, "HSE06-D3(BJ)": 0.94, "ωB97M-V": 1.29, "spread": "0.35 eV (34%)"}, "reaction_energy_with_the_by_product_in_the_gas_eV": {"r²SCAN+rVV10": 1.98, "rev-vdW-DF2": 1.87, "optB88-vdW": 1.92, "HSE06-D3(BJ)": 1.58, "ωB97M-V": 1.69, "spread": "0.40 eV (20%)"}, "desorption_barrier_of_the_by_product_eV": {"r²SCAN+rVV10": 1.81, "rev-vdW-DF2": 1.64, "optB88-vdW": 1.67, "HSE06-D3(BJ)": 1.67, "ωB97M-V": 1.6, "spread": "0.21 eV (12%)"}, "vibrations": "calculated", "log10_prefactor_per_second_at_250_C": 10.7, "notes_on_the_results": {"doubts": ["An approximate top stands in for its transition state, so its rate is rough."]}}, "log10_rate_of_the_fastest_reaction_per_site_per_second": {"rev-vdW-DF2": [-14.7, -11.6, -8.6], "optB88-vdW": [-15.0, -12.1, -9.0], "HSE06-D3(BJ)": [-11.1, -8.8, -6.3], "ωB97M-V": [-13.1, -10.0, -7.5]}, "other_reactions": [{"equation": "H₂ → H* + H*", "doubts": ["Some of these results are doubtful; see the notes after them."], "r²SCAN+rVV10": {"top_eV": 1.52, "reaction_energy_eV": 1.02}, "notes_on_the_results": {"doubts": ["At 250 °C its product mostly falls back.", "Its reaction energy is that of a lower form of the product, to which no way was calculated."]}}], "notes_on_the_results": {"doubts": ["D3's coefficients for Mo switch near these structures, by a step of about 0.18 eV for each such atom, so HSE06-D3(BJ)'s values are less sure."]}}}, "co_reactant_on_what_the_precursor_leaves_at_250_C": {"oxidised Mo": {"the_fragment": "It's the product of O–H* + Mo(NMe₂)₄ → O–Mo(NMe₂)₃* + HNMe₂. The fragment is taken as given. By r²SCAN+rVV10 at 250 °C and 10 Pa it forms at 10^2.4 s⁻¹ for each site. That first reaction has doubts of its own. An atom that is called the face's may be the fragment's.", "cell": "1.46 nm², 132 atoms before the gas, 1×1 k-points and 540 eV", "doubts": ["Some of these results are doubtful; see the notes after them."], "whole_molecule": {"held_by": "no bond or hydrogen bond, going by distances", "shortest_distances_Å": {"its H to the face's Mo": 2.2}, "bader_charge_of_the_bound_molecule_e": 0.03, "binding_energy_eV": {"r²SCAN+rVV10": -0.07, "rev-vdW-DF2": -0.15, "optB88-vdW": -0.16, "HSE06-D3(BJ)": -0.26, "spread": "0.19 eV"}, "vibrations": "calculated", "desorption": {"log10_rate_constant_per_second": {"r²SCAN+rVV10": ["at once", "at once", "at once"], "rev-vdW-DF2": ["at once", "at once", "at once"], "optB88-vdW": ["at once", "at once", "at once"], "HSE06-D3(BJ)": ["at once", "at once", "at once"]}}}, "fastest_reaction_by_r²SCAN+rVV10_at_250_C": {"equation": "Mo(NMe₂)₃* + H₂ → MoH(NMe₂)₂* + HNMe₂", "doubts": ["Some of these results are doubtful; see the notes after them."], "sort": "transfer of its hydrogen to the fragment's NMe₂", "lengths_at_its_top_Å": {"H–H, parting": 1.08, "H–N, forming": 1.33, "Mo–H, forming": 1.89}, "barrier_eV": {"r²SCAN+rVV10": 1.0, "rev-vdW-DF2": 0.98, "optB88-vdW": 1.05, "HSE06-D3(BJ)": 0.98, "spread": "0.07 eV (7%)"}, "top_eV": {"r²SCAN+rVV10": 0.93, "rev-vdW-DF2": 0.84, "optB88-vdW": 0.89, "HSE06-D3(BJ)": 0.72, "spread": "0.21 eV (23%)"}, "reaction_energy_with_the_by_product_in_the_gas_eV": {"r²SCAN+rVV10": 0.75, "rev-vdW-DF2": 0.51, "optB88-vdW": 0.69, "HSE06-D3(BJ)": 0.42, "spread": "0.33 eV (44%)"}, "desorption_barrier_of_the_by_product_eV": {"r²SCAN+rVV10": 0.8, "rev-vdW-DF2": 0.61, "optB88-vdW": 0.79, "HSE06-D3(BJ)": 0.73, "spread": "0.19 eV (24%)"}, "vibrations": "calculated", "log10_prefactor_per_second_at_250_C": 12.3, "notes_on_the_results": {"doubts": ["The total spin changes on its way, and that crossing wasn't calculated."]}}, "log10_rate_of_the_fastest_reaction_per_site_per_second": {"r²SCAN+rVV10": [-8.8, -6.5, -5.0], "rev-vdW-DF2": [-7.7, -5.7, -4.3], "optB88-vdW": [-8.3, -6.2, -4.7], "HSE06-D3(BJ)": [-6.3, -4.6, -3.3], "spread": [2.5, 1.9, 1.7]}, "notes_on_the_results": {"doubts": ["The face has rearranged under the bound molecule, in that 1 of its Mo–O bonds parted. The binding includes that, and no barrier to it was searched for.", "D3's coefficients for Mo switch near these structures, by a step of about 0.17 eV for each such atom, so HSE06-D3(BJ)'s values are less sure.", "The program warned of the electronic state or energy of the bound molecule (changed order)."]}}, "SiO₂": {"the_fragment": "It's the product of O–H* + Mo(NMe₂)₄ → O–Mo(NMe₂)₃* + HNMe₂. The fragment is taken as given. By r²SCAN+rVV10 at 250 °C and 10 Pa it forms at 10^4.1 s⁻¹ for each site. An atom that is called the face's may be the fragment's.", "cell": "1.45 nm², 128 atoms before the gas, 1×1 k-points and 540 eV", "doubts": ["Some of these results are doubtful; see the notes after them."], "whole_molecule": {"held_by": "2 bonds between its H and the face's Mo", "shortest_distances_Å": {"its H to the face's Mo": 1.76}, "its_most_stretched_bond": "H–H, by 23%", "bader_charge_of_the_bound_molecule_e": -0.16, "binding_energy_eV": {"r²SCAN+rVV10": -0.18, "rev-vdW-DF2": -0.11, "optB88-vdW": -0.09, "HSE06-D3(BJ)": 0.1, "ωB97M-V": 0.13, "spread": "0.31 eV (172%)"}, "vibrations": "calculated", "desorption": {"log10_rate_constant_per_second": {"r²SCAN+rVV10": ["at once", "at once", "at once"], "rev-vdW-DF2": ["at once", "at once", "at once"], "optB88-vdW": ["at once", "at once", "at once"], "HSE06-D3(BJ)": ["at once", "at once", "at once"], "ωB97M-V": ["at once", "at once", "at once"]}}}, "fastest_reaction_by_r²SCAN+rVV10_at_250_C": {"equation": "Mo(NMe₂)₃* + H₂ → MoH(NMe₂)₂* + HNMe₂", "sort": "transfer of its hydrogen to the fragment's NMe₂", "lengths_at_its_top_Å": {"H–H, parting": 1.09, "H–N, forming": 1.28, "Mo–H, forming": 1.83}, "barrier_eV": {"r²SCAN+rVV10": 1.02, "rev-vdW-DF2": 1.05, "optB88-vdW": 1.08, "HSE06-D3(BJ)": 0.81, "ωB97M-V": 0.79, "spread": "0.29 eV (28%)"}, "top_eV": {"r²SCAN+rVV10": 0.84, "rev-vdW-DF2": 0.93, "optB88-vdW": 0.99, "HSE06-D3(BJ)": 0.91, "ωB97M-V": 0.92, "spread": "0.15 eV (18%)"}, "reaction_energy_with_the_by_product_in_the_gas_eV": {"r²SCAN+rVV10": 0.84, "rev-vdW-DF2": 0.89, "optB88-vdW": 0.98, "HSE06-D3(BJ)": 0.77, "ωB97M-V": 0.74, "spread": "0.24 eV (29%)"}, "desorption_barrier_of_the_by_product_eV": {"r²SCAN+rVV10": 0.76, "rev-vdW-DF2": 0.66, "optB88-vdW": 0.7, "HSE06-D3(BJ)": 0.56, "ωB97M-V": 0.8, "spread": "0.24 eV (32%)"}, "vibrations": "calculated", "log10_prefactor_per_second_at_250_C": 13.8}, "log10_rate_of_the_fastest_reaction_per_site_per_second": {"r²SCAN+rVV10": [-6.8, -4.7, -3.3], "rev-vdW-DF2": [-8.0, -5.7, -4.2], "optB88-vdW": [-8.6, -6.2, -4.6], "HSE06-D3(BJ)": [-7.6, -5.4, -3.9], "ωB97M-V": [-7.8, -5.6, -4.1], "spread": [1.8, 1.5, 1.3]}, "notes_on_the_results": {"doubts": ["The bound molecule has a bond far longer than in the gas (H–H, by 23%), so it's only loosely called whole.", "D3's coefficients for Mo switch near these structures, by a step of about 0.09 eV for each such atom, so HSE06-D3(BJ)'s values are less sure."]}}}, "comparison": {"about": "These are calculated steps on ideal slabs, and no forecast of whether or where a film grows, even where the methods agree. A rule that we built on such steps called 22 of 50 published cases of selective deposition rightly (44%), where always saying “no selectivity” gets 25. What follows comes from the same states as the rates above. The precursor's uptake is how often an empty site gains it for at least a second. Where the bound molecule stays that long, every collision is assumed to count, less any that a calculated saddle before that state turns back. Otherwise it's the collisions times the chance of its likeliest reaction that leaves its central atom there. It has a range where a product can fall back or carry that atom off, or where the whole molecule, if it ignored its neighbours, would fill most sites but leaves within a second, as the further step that uses that state up takes a second or no time. Where r²SCAN+rVV10 has a by-product leave within that second, its calculated exit is the further step, and gives no range.", "log10_of_the_precursor's_uptake_on_oxidised Mo_over_that_on_SiO₂": {"r²SCAN+rVV10": [0.0, 0.0, 0.0], "rev-vdW-DF2": [0.0, 0.0, 0.0], "optB88-vdW": [0.0, 0.0, 0.0], "HSE06-D3(BJ)": [0.0, 0.0, 0.0], "spread": [0.0, 0.0, 0.0]}, "at_250_C": "By r²SCAN+rVV10, on oxidised Mo the precursor binds by 3.6 eV and stays, and is assumed to be taken up at every collision, which is an upper limit, as any barrier on its way in is left out. On SiO₂ the precursor is taken up by reacting (O–H* + Mo(NMe₂)₄ → O–Mo(NMe₂)₃* + HNMe₂), at about 10^4 s⁻¹. On SiO₂ DFT didn't search for a barrier on the way to that path's start, so the rate may be too high. Its calculated uptake is within tenfold on the two by all 4 methods. It's over 1 s⁻¹ on both by all 4 methods."}, "run_times": {"about": "Measured hours of all the calculations that this pair draws on, most of which other records share. A card is a GPU.", "programs": ["dft", "dft", "PET-MAD-S 1.6.0", "simple-dftd3 1.7"], "r²SCAN+rVV10": {"core_hours": 822.74}, "rev-vdW-DF2": {"core_hours": 27.05}, "optB88-vdW": {"core_hours": 20.33}, "HSE06-D3(BJ)": {"core_hours": 116.47, "card_hours": 0.12}, "ωB97M-V": {"core_hours": 35.22, "card_hours": 0.27}, "searches, and other runs": {"core_hours": 277.65, "card_hours": 0.23}}}